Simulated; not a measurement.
{"formula": "Zr2PtZn", "space_group": "P4/mmm", "property": "electric field gradients and quadrupole couplings", "method": {"name": "r²SCAN", "program": "dft", "known_error": "These runs use's own PAW data, which differ from the ground state's."}, "notes": ["The gradients are for atoms at rest. Vzz is the tensor's principal value of largest size. A coupling is the size of eQVzz/h, for the isotope's tabulated quadrupole moment Q (Stone, IAEA, INDC(NDS)-0833, 2021).", "Spin–orbit coupling is left out, which can move the gradients at and beside Pt. In our tests it moved some heavy elements' by next to nothing, and Bi's in Bi₂Se₃ by over half.", "We haven't compared a gradient at Pt with measurement, so the known error doesn't cover it."], "caution": "Some of these results are doubtful; see the notes after them.", "values": {"sites": {"Zr": {"Vzz_1e21_V_per_m2": -0.56, "asymmetry": 0.0, "isotope": "91Zr", "quadrupole_coupling_size_MHz": 2.4, "highest_NQR_line_MHz": 0.719}, "Pt": {"Vzz_1e21_V_per_m2": -19.4, "asymmetry": 0.0, "Vzz_axis": "along c (towards a neighbouring Zn)"}, "Zn": {"Vzz_1e21_V_per_m2": 2.0, "asymmetry": 0.0, "isotope": "67Zn", "quadrupole_coupling_size_MHz": 5.9, "highest_NQR_line_MHz": 1.77}}}, "structure": {"cell": {"a": 3.409, "c": 6.352}, "sites": [["Zr", "2g", 0, 0, 0.2492], ["Pt", "1c", 0.5, 0.5, 0], ["Zn", "1d", 0.5, 0.5, 0.5]], "relaxed_in": "r²SCAN", "starting_structure": "a calculated one from the Alexandria database"}, "ground_state": {"method": "r²SCAN", "program": "dft", "energy_above_hull_meV_per_atom": 111, "magnetic_order": "none"}, "notes_on_the_results": {"notes": ["By Löwdin's projections in the DFT code, Pt's d orbitals hold 8.94 electrons, and dxy + dx²−y² − (dxz + dyz)/2 − dz² is −0.02, with z along the axis of Vzz. These counts move charge from anions to cations, so they compare only between sites with like neighbours, and to about 0.03 electron. A positive imbalance makes Vzz more positive, but uneven p orbitals, which aren't counted, often outweigh it.", "The gradient at Pt is what is left of large parts that cancel.", "At Zr and Zn, a coarser mesh of k-points may change the gradient by up to a quarter, or by 0.04 × 10²¹ V/m² where it is small."]}, "run_times": {"this_property": ["r²SCAN single point with electric field gradients (4 atoms, 13,750 k-points): 81 s on 4 vCPUs (Intel Xeon).", "r²SCAN single point with electric field gradients on a coarser k-mesh as a check (4 atoms, 5,202 k-points): 12 s on 4 vCPUs (AMD EPYC).", "r²SCAN single point (4 atoms, 2,744 k-points): 20 s on 4 vCPUs (Intel Xeon).", "Together these used 7.5 vCPU-minutes."]}}